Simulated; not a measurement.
{"formula": "ZnIn2O4", "space_group": "Fd-3m", "property": "point defect", "of": {"defect": "interstitial H"}, "method": {"name": "HSE06 supercell at one k-point, with the atoms held where r²SCAN left them after a search in PBEsol, and corrected for its size", "program": "VASP 6.6.1, with our DFT code for the band gap and the permittivities, and pydefect 0.10.1 for the correction", "known_error": "Hydrogen's levels were 0.09 eV from measured ones on average in eight semiconductors."}, "notes": ["Charges from +1 to −1 were calculated, in a supercell of 84 atoms whose images lie 10.9 Å apart. There, at one mean-value k-point, away from Γ, VASP relaxed ten defect structures with PBEsol, and then, with r²SCAN, the best at each charge that the defect held. A relaxation stops, often at its first step in the second functional, once it is predicted to gain under 4 meV more in the first or 8 meV in the second, and that gain is counted. One that runs out of steps may have up to 50 meV left. The size correction (after Kumagai and Oba) uses a static permittivity of 10.5.", "Only its likeliest places were calculated, so a lower one may have been missed. Only the nearest neighbours are listed, so longer bonds may be left out.", "The remaining notes are on the crystal's structure and ground state.", "The gap of an oxide of Zn, Cd, In or tetravalent Sn in r²SCAN is often half the real one."], "caution": "Some of these results are doubtful; see the notes after them.", "structure": {"origin_choice": 2, "cell": {"a": 8.925}, "sites": [["Zn", "8a", 0.125, 0.125, 0.125], ["In", "16d", 0.5, 0.5, 0.5], ["O", "32e", 0.256, 0.256, 0.256]], "relaxed_in": "r²SCAN", "starting_structure": "a calculated one from the Materials Project"}, "values": {"host_band_gap_eV": 2.95, "stable_charges": [1, 0], "transition_levels": [{"charges": "+1/0", "above_valence_band_eV": 2.92, "below_conduction_band_eV": 0.03, "kind": "shallow donor"}]}, "ground_state": {"method": "r²SCAN", "program": "our DFT code", "energy_above_hull_meV_per_atom": 33, "magnetic_order": "none"}, "notes_on_the_results": {"notes": ["VASP then ran HSE06 on two of the defect's structures and on the perfect cell, with the atoms held. Those are the states that were stable in r²SCAN or might become so, and the hybrid hasn't tested any other charge. The valence-band top is the perfect cell's highest level, moved by r²SCAN's step from its k-point to the true top, and the gap of 3.0 eV is HSE06's by our DFT code.", "As the Fermi level rises through the gap, the defect's charge goes from +1 to 0. (+1/0) is shallow: no deeper state of its electron was found, and a hydrogen-like model with a calculated band mass of 0.22 free-electron masses binds it by roughly 0.027 eV. No negative state was found to be stable in the gap.", "Counting from the valence-band top, the study from r²SCAN's energies, in the same gap, has (+1/0) shallow, about 0.027 eV from the conduction-band bottom by a hydrogen-like model.", "At a charge of +1, it has 1 O at 0.99 Å.", "In HSE06 some of the charge is in a band at a charge of 0, so that state is left out.", "These further numbers aren't settled. A state at a charge of 0 isn't counted, since some of the charge is in a band. If it is counted, then by HSE06's own states, at +1 and 0, (+1/0) lies 0.63 eV inside the conduction band. The energy of so spread an electron depends on the cell. At its one k-point, the perfect crystal's lowest empty level lies 0.95 eV above the conduction-band bottom, and the electron gains up to 0.12 eV by exchange with itself.", "A shallow level's depth isn't the hybrid's own, since the model takes its mass and permittivity from the study in r²SCAN. HSE06 often makes so wide a gap too narrow, by a few tenths of an eV or, in the widest, by over 2 eV, so levels may lie further from one edge or both than is given, and one just inside the true gap may be missed.", "The remaining notes are on the crystal's structure and ground state.", "Learned potentials relaxed some other structures of this formula and put them higher, and DFT didn't calculate them, so one may still be lower."]}, "run_times": {"this_property": ["Our DFT code, r²SCAN single point (14 atoms, 4×4×4 k-mesh): 4 s on 4 vCPUs (Intel Xeon 6975P-C).", "Our DFT code, HSE06 single point (14 atoms, 4×4×4 k-mesh): 18 s on 16 vCPUs (Intel Xeon).", "Our DFT code, r²SCAN single point with band energies (14 atoms, 5×5×5 k-mesh, bands at 4 k-points): 6 s on 4 vCPUs (Intel Xeon 6975P-C).", "Our DFT code, r²SCAN DFPT Γ-point phonons, permittivity and Born charges with their ground state (14 atoms, 5×5×5 k-mesh, further k-points of its own for the field's response): 2.7 min on 4 vCPUs (AMD EPYC).", "pydefect, finite-size charge corrections, 11 runs: 2 s each on 4 vCPUs (AMD EPYC), summing to 22 s.", "Its runs, timed or not, include those on the perfect crystal, and the semilocal search for the defect's structures."]}}